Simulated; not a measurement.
{"formula": "NiSO4·H2O", "space_group": "C2/c", "property": "relaxed structure and ground state", "method": {"name": "PBE+D3", "program": "dft", "in_general": "The crystal is relaxed with density functional theory in a plane-wave PAW code, using PBE+D3, with spin. That is PBE, a GGA functional, with the D3(BJ) correction for dispersion forces. DFT starts from a learned potential's guess (PET-MAD or PET-OMat) where that lies near the starting structure, and from the starting structure too where the guess goes far. A few collinear magnetic orders are tried wherever a moment survives, and the relaxation keeps the starting symmetry unless such an order lowers it. All this is at 0 K, for perfectly ordered crystals, without zero-point energy, spin–orbit coupling or a Hubbard U."}, "caution": "Some of these results are doubtful; see the notes after them.", "values": {"volume_Å3_per_atom": 9.58, "density_g_per_cm3": 3.33, "formation_energy_eV_per_atom": -1.158, "band_gap_eV": 1.73, "least_direct_gap_eV": 1.76, "magnetic_order": "antiferromagnetic", "net_spin_moment_μB_per_formula_unit": 0.0, "largest_atomic_spin_moment_μB": 1.59}, "structure": {"cell": {"a": 6.74, "b": 7.727, "c": 7.432, "beta": 117.05}, "sites": [["Ni", "4c", 0.25, 0.25, 0], ["H", "8f", 0.0901, 0.0458, 0.7047], ["S", "4e", 0, 0.4111, 0.25], ["O", "4e", 0, 0.8786, 0.25], ["O", "8f", 0.0116, 0.3023, 0.0909], ["O", "8f", 0.2045, 0.4754, 0.84]], "relaxed_in": "PBE+D3", "starting_structure": "a measured one from the Crystallography Open Database", "before_relaxation": {"space_group": "C2/c", "cell": {"a": 6.804, "b": 7.618, "c": 7.399, "beta": 117.01}, "sites": [["Ni", "4c", 0.25, 0.25, 0], ["H", "8f", 0.065, 0.055, 0.706], ["S", "4e", 0, 0.4076, 0.25], ["O", "4e", 0, 0.8806, 0.25], ["O", "8f", 0.0178, 0.2977, 0.0953], ["O", "8f", 0.1995, 0.4789, 0.8445]]}}, "measured": ["Measured at 113 K: a = 6.804 Å, b = 7.618 Å, c = 7.399 Å and β = 117.01° (Talla et al., American Mineralogist 105, 1472, 2020; COD 9017870). The relaxed volume is 0.9% larger. In the measured cell, the relaxed fractional coordinates put every atom but H within 0.07 Å of its measured place, and every H within 0.19 Å. A measured place of H is often rough, above all where it was found with X-rays, which hardly see H and put it too near the atom that it is bonded to."], "notes_on_the_results": {"notes": ["Relaxed NiSO₄·H₂O: space group C2/c, 18 atoms in the primitive cell, 9.58 Å³ per atom, 3.33 g/cm³", "Neighbours: Ni has 6 O (4 at 2.05 and 2 at 2.11 Å) [NiO₆ octahedron, angles 85 to 95°]. H has 1 O at 1.00 Å, and faces 1 O at 1.66 Å (O–H···O 161°). S has 4 O (2 at 1.48 and 2 at 1.51 Å). O1 has 2 H at 1.00 Å (109° apart) and 2 Ni at 2.11 Å (Ni–O–Ni 124°). O2 has 1 S at 1.48 Å and 1 Ni at 2.05 Å (S–O–Ni 135°). O3 has 1 S at 1.51 Å and 1 Ni at 2.05 Å (S–O–Ni 128°). The shortest Ni–Ni distance is 3.71 Å.", "DFT ends in this structure both from the starting structure and from a learned potential's guess.", "Formation energy: −1.158 eV per atom, from ferromagnetic fcc Ni (space group Fm-3m), H₂ molecules, orthorhombic S₈ (space group Fddd) and O₂ molecules.", "D3's coefficients for Ni aren't steady in this crystal. As its lengths go from 85% to 102%, their change moves D3's energy by 11.0 meV per atom, by the program s-dftd3. In our tests of HSE06+D3, crystals in which it moved by over 8 meV per atom typically came out 2% larger in volume than in r²SCAN+rVV10, and others 3% smaller. So this cell and its energy may be false.", "Magnetism: antiferromagnetic, with no net moment. Spins are opposed in all of the Ni–Ni pairs at 3.71 Å and in all at 5.13 Å. The spins form alternating (100) layers, 3.0 Å apart. The moments within atomic spheres, whose radii are about 0.4 of each atom's shortest bond and so grow with it, are Ni ±1.59, O2 ±0.04, O3 ±0.03 μB.", "This is the lowest state found from ten collinear starts. On the structure relaxed from parallel spins, rougher runs with fewer k-points give the states these energies in meV per Ni, by the share of Ni–Ni pairs that are opposed: this order (all at 3.71 Å and all at 5.13 Å), −8.7; all at 3.71 Å and half at 5.13 Å, −8.7; all at 3.71 Å and none at 5.13 Å, −6.6; half at 3.71 Å and all at 5.13 Å, −5.7; parallel, 0. With the full k-points, and relaxed only where that promised a gain, this state lies 8.7 meV per Ni below parallel spins. Relaxing this order promised next to no gain, so its structure is the one to which the parallel start relaxed. The list leaves out further states, from −4.5 up.", "Band gap (PBE+D3): 1.73 eV, indirect. The least direct gap is 1.76 eV. That is in the zone of the magnetic cell, which is twice as large as the crystal's primitive cell and folds its bands."], "on_the_method": {"caveats": ["D3's coefficients for Ni aren't steady in this crystal. As its lengths go from 85% to 102%, their change moves D3's energy by 11.0 meV per atom, by the program s-dftd3. In our tests of HSE06+D3, crystals in which it moved by over 8 meV per atom typically came out 2% larger in volume than in r²SCAN+rVV10, and others 3% smaller. So this cell and its energy may be false.", "D3's coefficients change steeply with this crystal's size, which may have given it a false cell, energy, modulus or magnetic order."]}}, "run_times": {"this_calculation": ["PBE+D3 single point, 12 runs: from 5 s (18 atoms, 36 k-points, light settings) to 19 s (36 atoms, 24 k-points, spin-polarised, light settings) on 4 vCPUs (Intel Xeon), summing to 2.3 min.", "PBE+D3 single point, 6 runs (spin-polarised): from 7 s (36 atoms, 24 k-points, light settings) to 18 s (36 atoms, 120 k-points) on 16 vCPUs, summing to 68 s.", "PBE+D3 relaxation, 2 runs (18 atoms, spin-polarised): 11 s (36 k-points, 9 steps) and 14 s (63 k-points, 8 steps) on 16 vCPUs (Intel Xeon).", "PBE+D3 single point with band energies, 3 runs (36 atoms, 120 k-points, spin-polarised): from 12 s (bands at 15 k-points) to 49 s (bands at 76 k-points) on 16 vCPUs, summing to 90 s.", "s-dftd3, D3 dispersion energies at several volumes (18 atoms): 1 s on 4 vCPUs (AMD EPYC).", "Together these used 58 vCPU-minutes."]}}